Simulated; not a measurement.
{"formula": "LaUO4", "space_group": "R-3m", "property": "relaxed structure and formation energy", "method": {"name": "r²SCAN+U (U = 1 eV on uranium)", "program": "dft", "known_error": "On oxides and halides of Ce and uranium in our tests, it missed measured formation enthalpies by 0.04 eV per atom on average. Its competing phases and elements may have used any of our builds."}, "notes": ["A learned potential took the relaxation's first steps, and DFT finished it. No distortion of lower symmetry was looked for, except any that an order of spins or orbitals brings, so the crystal may be unstable against one.", "The values with spin–orbit coupling rest on a further run, with no atom moved and the spins started along c. All the others leave it out.", "The energies of the metals with a U, and of O₂, F₂ and Cl₂, each have a shift that is fitted to measured formation enthalpies.", "A label such as O1 counts that element's sites, in the structure's order.", "The relaxed crystal is itself among the listed phases, one from the Materials Project.", "The moments on uranium are the spins alone, without the orbital moment, which opposes the spin and is usually as large or larger. The real moments on uranium, and their order, may be quite different, or they may vanish.", "Uranium has no stable isotope, so this crystal is radioactive.", "Its gap is called direct or indirect in the zone of the magnetic cell, which is twice as large as the crystal's primitive cell and folds its bands.", "The formation energy isn't corrected for spin–orbit coupling.", "In our tests on UO₂, CeO₂ and CeF₃, the gap in r²SCAN+U was about 1 to 3 eV too narrow (against the measured gaps in Chen and Kaltsoyannis, J. Phys. Chem. C 126, 11426, 2022; Lukens et al., Chemical Science, 2023; and Itoh et al., Journal of Luminescence, 2009).", "With spin–orbit coupling a gap in r²SCAN+U is usually too narrow, so it needn't be nearer the real one than the gap without.", "r²SCAN+U can choose the wrong magnetic order, or give one to a crystal that really has none."], "caution": "Some of these results are doubtful; see the notes after them.", "values": {"formation_energy_eV_per_atom": -3.759, "energy_above_hull_meV_per_atom": 0, "band_gap_eV": 1.46, "gap_is_direct": false, "least_direct_gap_eV": 1.58, "density_g_per_cm3": 8.69, "volume_Å3_per_atom": 14.04, "magnetic_order": "antiferromagnetic", "kind_of_order_is_decided_in_this_method": true, "net_moment_μB_per_formula_unit": 0.0, "band_gap_with_spin_orbit_eV": 1.24, "dimensions_of_bonding": 3, "is_polar": false, "nearest_neighbours_Å": {"U–O": 2.13, "La–O": 2.48}, "neighbours": {"La": "8 O (6 at 2.48 and 2 at 2.52 Å) [LaO₈ cube]", "U": "8 O (2 at 2.13 and 6 at 2.36 Å) [UO₈ cube]", "O1": "3 U at 2.36 Å and 1 La at 2.52 Å", "O2": "1 U at 2.13 Å and 3 La at 2.48 Å"}, "shortest_distances_of_other_pairs_Å": {"La–U": 3.86, "La–La": 3.95, "U–U": 3.95}, "lowest_mixture_of_other_formulas": [{"formula": "La3U2O10", "space_group": "P-1", "share_of_atoms": 0.625, "formation_energy_eV_per_atom": -3.713, "structure_is_from": "the Materials Project"}, {"formula": "LaU2O6", "space_group": "P2_1", "share_of_atoms": 0.375, "formation_energy_eV_per_atom": -3.727, "structure_is_from": "Alexandria"}], "energy_above_that_mixture_meV_per_atom": -41}, "structure": {"cell": {"a": 3.953, "c": 18.675}, "sites": [["La", "3a", 0, 0, 0], ["U", "3b", 0, 0, 0.5], ["O", "6c", 0, 0, 0.1351], ["O", "6c", 0, 0, 0.3859]], "relaxed_in": "r²SCAN+U (U = 1 eV on uranium)", "before_relaxation": {"source": "a calculated one from the Materials Project", "space_group": "R-3m", "cell": {"a": 3.911, "c": 18.824}, "sites": [["La", "3a", 0, 0, 0], ["U", "3b", 0, 0, 0.5], ["O", "6c", 0, 0, 0.1345], ["O", "6c", 0, 0, 0.3862]]}}, "notes_on_the_results": {"notes": ["The hull is built from a list of measured and predicted phases of these elements, in the same method. Most of those were relaxed by a learned potential and then loosely by DFT, which in a few left the potential's cell as it was. Where a further search of such a phase's structure and magnetic order ended lower and lowers the hull, that result counts.", "Through its 8 O, La shares edges with 6 La and 6 U. Through its 8 O, U shares edges with 6 La and 6 U.", "The formation energy is relative to double hcp La, uranium's fitted energy and O₂'s fitted energy.", "Learned potentials relaxed some other structures of this formula and put them higher, and DFT didn't calculate them, so one may still be lower. The nearest is in space group P4/mmm, and is estimated to lie about 55 meV per atom higher.", "An order of the f orbitals strains the crystal by up to 2.4% and shifts atoms by up to 0.03 Å, which is averaged out in the structure that is given. Before that averaging, U has 8 O at 2.13 to 2.40 Å.", "Occupations of the f shells' natural orbitals, out of 1 for each spin, with U = 1 eV on uranium: U, majority 0.99, 0.27, 0.20, 0.11 × 2, 0.07, 0.06 and minority 0.21, 0.15, 0.11 × 2, 0.07, 0.06, 0.04. These 5f orbitals are found without spin–orbit coupling, which would mix them, so the real states are combinations of them.", "The electrons with a U may settle in several states, and this is the lowest that a search found in this cell. The orbitals with a U have less symmetry than the starting structure, and the atoms were free to follow. An order of f orbitals can distort a crystal far more here than it really does."]}, "run_times": {"relaxation_and_ground_state": ["r²SCAN+U single point, 19 runs: from 19 s to 3.8 min (both of those: 6 atoms, 108 k-points, spin-polarised) on 4 vCPUs (Intel Xeon), summing to 20 min.", "r²SCAN+U single point, 4 runs (spin-polarised): from 33 s (24 atoms, 64 k-points, light settings) to 59 s (12 atoms, 120 k-points, light settings) on 16 vCPUs (Intel Xeon), summing to 3.3 min.", "r²SCAN+U search for the lowest filling of the orbitals, 3 runs (spin-polarised, light settings): from 20 s (6 atoms, 32 k-points) to 38 s (12 atoms, 16 k-points) on 4 vCPUs (Intel Xeon), summing to 84 s.", "r²SCAN+U relaxation (6 atoms, 256 k-points, spin-polarised, 10 steps): 4.8 min on 4 vCPUs (Intel Xeon).", "r²SCAN+U relaxation, 5 runs (spin-polarised): from 38 s (6 atoms, 500 k-points, 2 steps) to 2.6 min (12 atoms, 256 k-points, 4 steps) on 16 vCPUs (Intel Xeon), summing to 7.0 min.", "r²SCAN+U single point with band energies, 2 runs (12 atoms, 256 k-points, spin-polarised): 51 s (bands at 29 k-points) and 99 s (bands at 212 k-points) on 16 vCPUs.", "r²SCAN+U single point with band energies (12 atoms, 45 k-points, bands at 14 k-points, spin-polarised): 65 s on 4 vCPUs (Intel Xeon).", "r²SCAN+U+SOC single point with band energies, 2 runs (12 atoms, 45 k-points): 2.5 min (bands at 14 k-points) and 13 min (with a search for the band edges over many further k-points) on 16 vCPUs (Intel Xeon).", "Together these used 9.4 vCPU-hours."]}}